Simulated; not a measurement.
{"material": "amorphous Si₅₁Al₂₈P₂₁ oxide", "family": "silicate glasses and oxynitrides", "design": {"base": "Si", "second": "Al", "second_percent": 28, "third": "P", "third_percent": 21, "fourth": null, "fourth_percent": 0, "nitrogen": 0}, "nominal_atomic_percent": {"Al": 9.44, "O": 66.27, "P": 7.08, "Si": 17.2}, "method": "One cell of this glass, which learned potentials quenched from the melt and DFT then relaxed. One cell's values scatter about the glass's. Springs kept the hot anions from pairing. So fast a quench leaves more disorder than a real glass has, and the composition may really crystallise or unmix. VASP then calculated the cells in r²SCAN+rVV10 at one k-point, without spin. A cell counts as relaxed if no force is over 0.15 eV/Å. A learned potential proposes how the ions follow a strain or a field, and directions in which it slides are pinned. That can leave one cell's modulus a fifth too high. The moduli are Voigt's averages, an upper bound. Neighbours are counted within 1.32 times the cation's usual distance to its three nearest anions, and their means are over the cations. The mean bond length averages each kind of bond's median. The formation energy is from the elements' crystals and molecules, whose runs had their own cutoff and k-meshes, with no correction. The electrons' responses are plain r²SCAN's. The spectrum is of independent electrons on a finer mesh, with the empty bands raised by HSE06's shift. Tauc's line is fitted where α is 30,000 to 200,000 per cm, and no gap is given where it ends well below the cells' lowest transitions. The index is at 633 nm, from ε∞ in a finite field, with that spectrum's dispersion.", "check_against_measurements": {"summary": "Against measurements on dense films and bulk glasses of oxides and oxynitrides, this method's mean error, and its root-mean-square error in a change, were: density 1% low and 5% (45 cases); Young's modulus 18% low and 21% (29 cases); index 1% high and 3% (34 cases); dielectric constant κ 3% low and 37% (76 cases); Tauc gap 13% low and 23% (31 cases, and 1 with no value). Over amorphous materials of all sorts, they were 1% high and 2% for 50 bond lengths, and 1% high and 13% for 53 coordination numbers. No formation energy or thermal conductivity was compared.", "properties": {"density": {"bar": "met", "least_change_taken_as_resolved": "12%"}, "Young's modulus": {"bar": "missed, with an error in a change of 21% (23% among films), against a bar of 11% and 64% for predicting no change", "least_change_taken_as_resolved": "26%"}, "refractive index": {"bar": "missed, with an error in a change of 4.1% among films, against a bar of 3.5% and 19% for predicting no change", "least_change_taken_as_resolved": "7%"}, "dielectric constant κ": {"bar": "missed, with an error in a change of 37% (45% among films), against a bar of 15% and 90% for predicting no change", "least_change_taken_as_resolved": "57%"}, "Tauc gap": {"bar": "missed, with an error in a change of 23%, against a bar of 9% and 39% for predicting no change", "least_change_taken_as_resolved": "26%"}, "mean bond length": {"bar": "missed, with an error in a change of 2.7% among films, against a bar of 2% and 22% for predicting no change", "least_change_taken_as_resolved": "4%"}, "mean coordination number": {"bar": "missed, with an error in a change of 13% (15% among films), against a bar of 10% and 69% for predicting no change", "least_change_taken_as_resolved": "17%"}}}, "atoms_in_the_cell": {"Al": 9, "O": 65, "P": 7, "Si": 17}, "density_g_per_cm3": 2.3, "youngs_modulus_gpa": 56.54, "mean_coordination": 4.0, "mean_bond_length_angstrom": 1.632, "formation_energy_ev_per_atom": -2.87, "static_dielectric_constant": 4.351, "refractive_index": 1.479, "tauc_gap_ev": 7.227, "bulk_modulus_gpa": 31.778, "shear_modulus_gpa": 23.491, "electronic_dielectric_constant": 2.163, "hse06_gap_between_levels_at_gamma_ev": 6.0, "failures": [], "structure_from_the_learned_potential": {"cubic_cell_side_angstrom": 11.279, "positions_angstrom": {"Al": [[0.195, 1.187, 7.151], [7.366, 9.8, 6.986], [7.728, 4.452, 5.378], [5.999, 10.032, 11.208], [5.051, 5.703, 8.729], [8.568, 2.941, 3.015], [3.454, 1.513, 4.063], [1.281, 11.022, 10.481], [3.285, 6.964, 10.672]], "O": [[6.713, 7.379, 3.595], [0.701, 11.063, 3.102], [11.021, 6.67, 4.136], [4.842, 9.645, 1.182], [2.666, 9.587, 2.786], [7.172, 3.381, 6.57], [5.568, 4.065, 8.609], [1.816, 9.807, 9.424], [7.324, 10.841, 0.836], [1.299, 7.673, 7.889], [3.582, 7.895, 9.242], [3.159, 9.586, 7.168], [8.837, 1.917, 4.405], [0.822, 4.66, 5.04], [6.799, 8.632, 5.748], [8.861, 1.409, 9.784], [8.837, 7.826, 4.562], [4.116, 0.711, 8.001], [6.104, 6.985, 8.377], [6.036, 10.515, 7.844], [7.843, 11.169, 6.025], [9.439, 4.715, 5.179], [5.755, 6.444, 1.474], [3.633, 5.538, 7.746], [1.675, 0.419, 7.103], [4.997, 5.302, 3.766], [6.434, 1.665, 8.447], [5.212, 3.943, 1.566], [10.473, 8.858, 2.762], [7.129, 3.896, 3.657], [1.832, 1.383, 10.553], [1.573, 10.587, 0.857], [1.996, 5.906, 10.334], [6.645, 8.68, 10.378], [8.105, 8.749, 8.143], [4.245, 7.798, 3.153], [0.226, 2.5, 6.012], [1.971, 2.55, 4.194], [0.022, 2.007, 8.794], [2.476, 3.238, 8.874], [9.252, 6.558, 2.158], [9.36, 4.825, 11.192], [7.248, 6.144, 5.663], [8.136, 3.962, 8.925], [0.505, 3.804, 10.532], [2.58, 3.5, 6.337], [10.997, 6.213, 9.331], [0.09, 5.794, 0.888], [3.015, 7.767, 0.859], [7.583, 11.158, 3.33], [10.732, 6.424, 6.755], [4.786, 2.577, 3.798], [5.394, 0.046, 10.096], [3.625, 0.384, 5.375], [10.065, 0.318, 7.748], [6.886, 4.66, 11.074], [10.836, 11.149, 10.136], [4.605, 5.72, 10.59], [7.98, 1.814, 1.773], [9.768, 3.998, 2.368], [9.598, 11.182, 1.877], [1.134, 5.083, 7.714], [8.209, 6.593, 9.748], [9.887, 10.792, 4.494], [2.919, 0.757, 2.533]], "P": [[8.059, 0.298, 1.895], [2.004, 10.867, 2.266], [5.525, 0.425, 8.623], [7.37, 7.489, 4.979], [0.425, 6.423, 7.971], [1.382, 3.26, 5.374], [10.068, 0.822, 9.229]], "Si": [[5.363, 6.689, 3.015], [9.901, 5.247, 1.381], [2.612, 4.365, 7.747], [10.753, 5.575, 5.292], [6.849, 3.267, 8.138], [1.275, 2.621, 9.768], [8.493, 0.374, 4.689], [3.171, 11.205, 6.846], [2.532, 8.787, 8.449], [0.545, 5.416, 10.656], [8.152, 5.036, 10.143], [9.884, 7.472, 3.326], [7.252, 7.809, 9.157], [10.479, 10.438, 3.053], [5.576, 5.152, 0.517], [5.488, 3.846, 3.184], [3.761, 8.711, 1.891]]}}, "structure_relaxed_by_dft": {"cubic_cell_side_angstrom": 11.259, "positions_angstrom": {"Al": [[0.182, 1.19, 7.142], [7.355, 9.784, 6.976], [7.714, 4.44, 5.375], [5.978, 10.017, 11.204], [5.04, 5.708, 8.719], [8.56, 2.95, 3.014], [3.446, 1.501, 4.042], [1.278, 10.995, 10.457], [3.276, 6.953, 10.657]], "O": [[6.692, 7.356, 3.598], [0.692, 11.07, 3.071], [10.999, 6.646, 4.107], [4.807, 9.622, 1.182], [2.633, 9.564, 2.793], [7.142, 3.369, 6.561], [5.566, 4.069, 8.624], [1.806, 9.773, 9.403], [7.277, 10.839, 0.855], [1.301, 7.642, 7.875], [3.589, 7.877, 9.227], [3.143, 9.56, 7.143], [8.819, 1.927, 4.403], [0.83, 4.64, 5.014], [6.798, 8.619, 5.739], [8.837, 1.413, 9.774], [8.82, 7.821, 4.541], [4.099, 0.695, 7.995], [6.106, 6.98, 8.371], [6.024, 10.494, 7.835], [7.825, 11.159, 6.028], [9.424, 4.687, 5.166], [5.72, 6.436, 1.478], [3.649, 5.526, 7.704], [1.665, 0.426, 7.107], [4.972, 5.282, 3.769], [6.398, 1.657, 8.444], [5.214, 3.929, 1.561], [10.465, 8.85, 2.747], [7.12, 3.899, 3.653], [1.845, 1.371, 10.529], [1.587, 10.559, 0.845], [1.985, 5.915, 10.28], [6.647, 8.674, 10.374], [8.11, 8.747, 8.134], [4.222, 7.786, 3.17], [0.225, 2.488, 5.991], [1.968, 2.538, 4.168], [0.024, 2.014, 8.784], [2.489, 3.232, 8.854], [9.224, 6.556, 2.136], [9.374, 4.821, 11.154], [7.251, 6.134, 5.657], [8.128, 3.945, 8.91], [0.532, 3.797, 10.529], [2.576, 3.475, 6.314], [10.968, 6.187, 9.296], [0.106, 5.799, 0.887], [2.99, 7.73, 0.874], [7.561, 11.149, 3.336], [10.727, 6.404, 6.73], [4.788, 2.556, 3.793], [5.373, 0.036, 10.083], [3.609, 0.378, 5.358], [10.04, 0.318, 7.75], [6.898, 4.686, 11.071], [10.813, 11.143, 10.135], [4.59, 5.706, 10.57], [7.958, 1.824, 1.778], [9.758, 3.999, 2.357], [9.559, 11.161, 1.869], [1.146, 5.063, 7.689], [8.216, 6.591, 9.726], [9.869, 10.783, 4.489], [2.926, 0.744, 2.512]], "P": [[8.029, 0.311, 1.901], [1.997, 10.847, 2.255], [5.503, 0.413, 8.614], [7.362, 7.476, 4.971], [0.432, 6.394, 7.946], [1.381, 3.241, 5.35], [10.044, 0.827, 9.227]], "Si": [[5.337, 6.673, 3.025], [9.894, 5.249, 1.371], [2.628, 4.35, 7.717], [10.738, 5.552, 5.266], [6.831, 3.253, 8.133], [1.291, 2.616, 9.751], [8.473, 0.385, 4.691], [3.153, 11.18, 6.83], [2.527, 8.757, 8.426], [0.542, 5.413, 10.63], [8.154, 5.033, 10.116], [9.866, 7.465, 3.306], [7.255, 7.809, 9.148], [10.456, 10.429, 3.045], [5.566, 5.144, 0.515], [5.481, 3.832, 3.181], [3.732, 8.685, 1.902]]}}, "run_times": ["melt and quench on the learned potential PET-MAD-S 1.6 (with VASP's single points, to correct its pressure), 6 runs (98 to 103 atoms): 3,408 to 11,735 s each on 4 vCPUs (AMD EPYC, Intel Xeon).", "r²SCAN+rVV10 relaxation in VASP, 6 runs (98 to 103 atoms): 200 to 334 s each on 16 vCPUs (AMD EPYC, Intel Xeon).", "r²SCAN response to a field in VASP, 4 runs (98 atoms): 1,182 to 1,738 s each on 16 vCPUs (AMD EPYC).", "r²SCAN+rVV10 force constants in VASP, 4 runs (98 atoms): 383 to 642 s each on 16 vCPUs (AMD EPYC, Intel Xeon).", "r²SCAN+rVV10 elastic constants in VASP, 6 runs (98 to 103 atoms): 788 to 1,083 s each on 16 vCPUs (AMD EPYC, Intel Xeon).", "HSE06 levels in VASP, 4 runs (98 atoms): 112 to 243 s each on 16 vCPUs (AMD EPYC).", "r²SCAN optical spectrum in VASP, 4 runs (98 atoms): 365 to 950 s each on 16 vCPUs (AMD EPYC).", "r²SCAN response to a field in VASP (again, by damped steps, as the Born charges had missed their sum rule) (98 atoms): 2,450 s on 16 vCPUs (AMD EPYC)."]}